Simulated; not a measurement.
{"formula": "CuAlBr4", "space_group": "P-42c", "property": "point defect", "of": {"defect": "Cu on Al's site"}, "method": {"name": "r²SCAN+rVV10 supercell at one k-point, searched from several starting structures in PBEsol, corrected for its size, and set against HSE06's band edges", "program": "VASP 6.6.1, with our DFT code for the band edges and the permittivity, and pydefect 0.10.1 for the correction"}, "notes": ["Charges from 0 to −4 were calculated, in a supercell of 48 atoms whose images lie 11.2 Å apart. There, at one mean-value k-point, away from Γ, VASP relaxed 15 defect structures with PBEsol, and then, with r²SCAN+rVV10, the best at each charge that the defect held. A relaxation stops, often at its first step in the second functional, once it is predicted to gain under 4 meV more in the first or 8 meV in the second, and that gain is counted. One that runs out of steps may have up to 50 meV left. The size correction (after Kumagai and Oba) uses a static permittivity of 4.6 to 5.6 by axis.", "Each charge's spin was chosen at a k-point that splits degenerate levels, and in PBEsol unless another came close there, so a higher one may be the true one. Only the nearest neighbours are listed, so longer bonds may be left out.", "The remaining notes are on the crystal's structure and ground state.", "r²SCAN+rVV10 puts Cu's and Ag's filled d levels too high, so such a compound's gap is typically 1 to 2 eV too narrow, and can close."], "caution": "Some of these results are doubtful; see the notes after them.", "values": {"stable_charges": null, "transition_levels": null, "formation_energy_with_fermi_level_at_valence_band_top_eV": null, "formation_energy_with_fermi_level_in_mid_gap_eV": null}, "structure": {"cell": {"a": 5.617, "c": 10.573}, "sites": [["Cu", "2e", 0, 0, 0], ["Al", "2b", 0.5, 0, 0.25], ["Br", "8n", 0.2479, 0.265, 0.6267]], "relaxed_in": "r²SCAN+rVV10", "starting_structure": "a measured one from the Crystallography Open Database"}, "ground_state": {"method": "r²SCAN+rVV10", "program": "our DFT code", "energy_above_hull_meV_per_atom": 0, "magnetic_order": "none"}, "notes_on_the_results": {"notes": ["The band edges are HSE06's, by our DFT code, 4.0 eV apart. Aligned by the mean electrostatic potential, HSE06's valence-band top lies 1.06 eV below r²SCAN+rVV10's, and its conduction-band bottom 0.22 eV above r²SCAN+rVV10's, whose gap is 2.70 eV with the supercell's settings. Unless it is said below, a deep level stays put while those edges move, so its depth changes by that edge's shift.", "The defect's levels aren't settled, since at a charge of −4 the whole cell rearranged. Started from the same rearrangement, the perfect supercell gains nothing that matters in PBEsol, so the rearrangement is the defect's own, and reaches too far for this cell.", "The study goes on without counting those runs of the defect, so none of the numbers below is settled. That leaves no calculated state at a charge of −4, though one there may be stable. It may lie far lower, so any formation energy below may be far too high, and any charge beyond those that were calculated is a guess. As the Fermi level rises through the gap, the defect's charge goes from 0 to −1, then −2. (0/−1) lies 1.49 eV above the valence-band top and 2.50 eV below the conduction-band bottom. (−1/−2) lies 3.01 eV above the valence-band top and 0.98 eV below the conduction-band bottom.", "At a charge of −2, it has 4 Br at 2.45 Å, where Al had 4 Br at 2.32 Å. At a charge of −1, with one unpaired electron and 41% of the atoms' spin on one Cu, it has 4 Br at 2.41 Å, where Al had 4 Br at 2.32 Å. At a charge of 0, with two unpaired electrons and 63% of the atoms' spin on five Cu, it has 4 Br at 2.39 Å, where Al had 4 Br at 2.32 Å.", "Formation energy, not settled: 0.49 eV with the Fermi level in mid-gap (1.00 eV at the valence-band top and −2.48 eV at the conduction-band bottom), with chemical potentials, counted from the elements at 0 K, of 0.00 eV for Cu and −2.62 eV for Al, in equilibrium with elemental Cu and solid AlBr₃ (structure by analogy). By these energies the crystal can't form from Br₂ at 1000 K and 1 bar (−1.08 eV for Br), so the growth that needs the least of that gas is taken, whether or not it is the best. Where the energy is below zero, the defect would form until it had moved the Fermi level.", "At a charge of 0 the defect can capture an electron from the conduction-band bottom, which frees 2.50 eV. Its luminescence isn't settled, since its levels aren't, so these numbers are only for information. The atoms then move, by 2.6 amu^½ Å in mass-weighted distance, and give 0.15 eV to phonons, so the emission peaks at 2.34 eV. Of that relaxation, 0.11 eV is the correction for the cell's size, mostly for the ions' polarisation beyond it. The motion and its forces are only those within the cell. They relax too little within the cell for the phonons' energy to be told from noise, but by a classical estimate the band is 0.21 eV wide at half its height at 300 K. As it came, that energy is 17 meV, for a Huang–Rhys factor of 8.7, which is only for information. The two states' parabolas cross 9.1 eV up, which is the classical barrier to capture without light. Any error in HSE06's gap passes into these energies.", "At a charge of −4 at least one starting structure didn't settle, or rearranged the whole cell, and is left out. Where Cu has a partly filled d or f shell, its levels are less sure, since r²SCAN misplaces such a shell. No run was made at a positive charge, since the search stops where PBEsol shows no level of the defect's own for more holes, so such a state isn't ruled out.", "These further numbers aren't settled. A state at a charge of −4 isn't counted, since the whole cell rearranged. If it is counted, then by r²SCAN+rVV10's own states, at 0, −1, −2 and −4, the uncounted state at a charge of −4 misses being stable by 0.32 eV."], "on_the_method": {"known_error": "This sort of defect wasn't checked systematically, but donors' levels deeper than 0.1 eV were 0.4 eV from measured ones on average, and anion vacancies' 0.6 eV; formation energies were 0.5 eV off for Schottky and Frenkel pairs, nearly all in halides, and a like calculation of neutral oxygen vacancies was 0.8 eV off."}}, "run_times": {"this_property": ["Our DFT code, r²SCAN single point, 2 runs (12 atoms): 8 s (36 k-points) and 15 s (128 k-points) on 4 vCPUs (AMD EPYC).", "Our DFT code, r²SCAN single point with band energies, 3 runs (12 atoms): from 6 s (36 k-points, bands at 6 k-points) to 17 s (36 k-points, bands at 43 k-points) on 4 vCPUs (AMD EPYC), summing to 37 s.", "Our DFT code, HSE06 single point with band energies (12 atoms, 32 k-points, bands at 1 k-point): 52 s on 16 vCPUs (AMD EPYC).", "Our DFT code, r²SCAN DFPT Γ-point phonons, permittivity and Born charges with their ground state (12 atoms, 75 k-points, further k-points of its own for the field's response): 38 s on 16 vCPUs (AMD EPYC).", "pydefect, finite-size charge corrections, 17 runs: 1 to 2 s each on 4 vCPUs (AMD EPYC), summing to 32 s.", "Its runs, timed or not, include those on the perfect crystal, and any on an element, but not those behind its hull of competing phases."]}}